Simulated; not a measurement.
{"formula": "HgZn3Se4", "space_group": "Pmn2_1", "property": "point defect", "of": {"defect": "Zn on Hg's site"}, "method": {"name": "DD-RSH-CAM supercell at one k-point, with the atoms held where r²SCAN+rVV10 left them after a search in PBEsol, and corrected for its size", "program": "VASP 6.6.1, with our DFT code for the band gap and the permittivities, and pydefect 0.10.1 for the correction", "known_error": "This sort of defect wasn't checked systematically, but donors' levels deeper than 0.1 eV were 0.4 eV from measured ones on average, and anion vacancies' 0.2 eV."}, "notes": ["Charges from +2 to −2 were calculated, in a supercell of 48 atoms whose images lie 9.7 Å apart. There, at one mean-value k-point, away from Γ, VASP relaxed 15 defect structures with PBEsol, and then, with r²SCAN+rVV10, the best at each charge that the defect held. A relaxation stops, often at its first step in the second functional, once it is predicted to gain under 4 meV more in the first or 8 meV in the second, and that gain is counted. One that runs out of steps may have up to 50 meV left. The size correction (after Kumagai and Oba) uses a static permittivity of 10.9 to 11.7 by axis.", "An electron that might trap itself beside it wasn't sought. Only the nearest neighbours are listed, so longer bonds may be left out.", "The remaining notes are on the crystal's structure and ground state.", "Without spin–orbit coupling, a narrow gap in r²SCAN+rVV10 of a compound of Sb, Te, Hg or Tl can be too wide as well as too narrow."], "structure": {"cell": {"a": 8.127, "b": 7.031, "c": 6.69}, "sites": [["Hg", "2a", 0, 0.1651, 0], ["Zn", "2a", 0, 0.8261, 0.4948], ["Zn", "4b", 0.2495, 0.3357, 0.4927], ["Se", "2a", 0, 0.161, 0.3953], ["Se", "2a", 0, 0.8109, 0.86], ["Se", "4b", 0.2364, 0.6579, 0.3583]], "relaxed_in": "r²SCAN+rVV10", "starting_structure": "a calculated one from the Alexandria database"}, "values": {"host_band_gap_eV": 2.2, "stable_charges": [0], "transition_levels": []}, "ground_state": {"method": "r²SCAN+rVV10", "program": "our DFT code", "energy_above_hull_meV_per_atom": 15, "magnetic_order": "none"}, "notes_on_the_results": {"notes": ["VASP then ran DD-RSH-CAM on one of the defect's structures and on the perfect cell, with the atoms held. Those are the states that were stable in r²SCAN or might become so, and the hybrid hasn't tested any other charge. The valence-band top is the perfect cell's highest level, moved by r²SCAN's step from its k-point to the true top, and the gap of 2.2 eV is DD-RSH-CAM's by our DFT code. These values leave out spin–orbit coupling, which narrows the ground state's gap by 0.10 eV. DD-RSH-CAM's share of exact exchange falls from 100% at short range to 14% at long range, which is the inverse of the crystal's electronic permittivity, and is half way between at 0.4 Å.", "The defect is neutral at every Fermi level, with no level found in the gap. No positive state was found to be stable in the gap. No negative state was found to be stable in the gap.", "Counting from the valence-band top, the study from r²SCAN+rVV10's energies, in HSE06's gap of 1.7 eV, has no level in the gap.", "At a charge of 0, it has 4 Se at 2.48 Å, where Hg had 4 Se at 2.65 Å."]}, "run_times": {"this_property": ["Our DFT code, r²SCAN DFPT permittivity and Born charges with their ground state (16 atoms, 72 k-points, 294-point k-mesh for the density and further k-points of its own for the field's response): 3.8 min on 16 vCPUs (AMD EPYC).", "Our DFT code, RPA@r²SCAN dielectric matrix at one q-point with its ground state (16 atoms, 2 k-points, 1,595 empty bands, 150 eV screening cutoff): 49 s on 16 vCPUs (AMD EPYC).", "Our DFT code, DD-RSH-CAM single point (16 atoms, 54 k-points): 3.8 min on 16 vCPUs (AMD EPYC).", "Our DFT code, r²SCAN single point, 2 runs (16 atoms): 26 s (36 k-points) and 62 s (96 k-points) on 4 vCPUs (Intel Xeon).", "Our DFT code, r²SCAN single point with band energies (16 atoms, 36 k-points, bands at 72 k-points): 19 s on 16 vCPUs (AMD EPYC).", "Our DFT code, r²SCAN single point with band energies, 2 runs (16 atoms): 12 s (36 k-points, bands at 5 k-points) and 51 s (54 k-points, bands at 4 k-points) on 4 vCPUs.", "Our DFT code, HSE06 single point (16 atoms, 54 k-points): 4.9 min on 16 vCPUs (AMD EPYC).", "Our DFT code, r²SCAN DFPT Γ-point phonons, permittivity and Born charges with their ground state (16 atoms, 72 k-points, 150-point k-mesh for the density and further k-points of its own for the field's response): 16 min on 4 vCPUs (Intel Xeon 6975P-C).", "pydefect, finite-size charge corrections, 12 runs: 2 to 3 s each on 4 vCPUs (AMD EPYC), summing to 31 s.", "Its runs, timed or not, include those on the perfect crystal, and the semilocal search for the defect's structures."]}}